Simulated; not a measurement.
{"material": "amorphous SiO₂/largely crystalline HfO₂ with an oxide layer of 75% Nb and 25% Te", "family": "dipole layers between amorphous silica and largely crystalline hafnia", "design": {"dopant": "Te", "codopant": "Nb", "share": 75}, "added_cations_1e14_per_cm2": {"Nb": 5.44, "Te": 1.81}, "method": "Learned potentials made this structure. NEP89 quenched the two films, and PET-MAD relaxed them, and then, with every mass set to 25 u, melted the middle of the stack at 5000 K, held it at 3200 K for 4.5 ps, cooled it to 1400 K in 9 ps and then to 100 K, and relaxed it. r²SCAN at 500 eV (PAW, Γ point, dipole correction) then relaxed it for up to 12 steps, towards 0.12 eV/Å. Atoms tagged 0 stayed where the potentials put them, and those tagged 2 moved as one body. The undoped stacks' and crystalline oxides' values were calculated beforehand in the DFT code, with the same PAW files. A threshold shift is the vacuum step of a blank, which is the same stack with a layer of HfO₂, less this stack's.", "check_against_measurements": "This method missed its check: for six elements, differences between mean shifts were 0.32 V off, where 0.25 was allowed and predicting no change gives 0.44. That supports a large change's direction, and not its size. The other quantities are unchecked. No measured shift was compared for Nb. No measured shift was compared for Te.", "limits": "There is no silicon channel, gate metal or fixed charge, and the layer was put at the interface by hand. The potentials have no explicit long-range electrostatics. PET-MAD's energies favour large dipoles more than r²SCAN's do, so it probably exaggerates differences between layers. The slab's free faces can set its gap. The melt's height is fixed by an assumed volume for each oxide, which the added thickness mostly repeats.", "note": "This is one small glass. Its step scatters from glass to glass by 0.6 to 1.2 V, depending on the layer, so only the mean of many is a prediction. A state's shares are as the DFT code divides it among the atoms, and another division would give other shares.", "zero_of_the_shifts": "The blank only adds HfO₂ to HfO₂, which should shift nothing, yet its vacuum step lies 0.26 ± 0.05 V from that of the stack with no layer, for an unknown cause. So the zero of these shifts is unsure by about that much, and those from the blank were mostly more negative than the measured ones.", "threshold_shift_of_all_cells_V": {"mean": -0.487, "standard_error": 0.064, "cells": 126, "mean_from_the_stack_with_no_layer": -0.21}, "r2SCAN": {"vacuum_step_hafnia_less_silica_eV": 0.525, "slab_gap_eV": 2.272, "highest_filled_state_shares": {"Si": 0.0, "O": 0.95, "Hf": 0.05, "Nb": 0.0, "Te": 0.0}, "lowest_empty_state_shares": {"Si": 0.01, "O": 0.33, "Hf": 0.03, "Nb": 0.53, "Te": 0.1}, "threshold_shift_V": -2.546, "largest_force_left_eV_per_angstrom": 0.425, "dopants": {"Nb": {"effective_coordination_number": 4.76, "oxygen_bond_angstrom": 1.928, "share_of_its_oxygens_on_Si": 0.12, "share_of_its_oxygens_on_Hf": 0.69}, "Te": {"effective_coordination_number": 2.93, "oxygen_bond_angstrom": 1.875, "share_of_its_oxygens_on_Si": 0.5, "share_of_its_oxygens_on_Hf": 0.33}}, "Si_O_Si_bridges": 44, "oxygens_on_one_Si": 8, "O_O_bonds": 0}, "structure_from_the_learned_potentials": {"cell_angstrom": [10.5, 10.5, 30.0], "elements": "Si O O Si O O Si O O O O O O O O O O O Si Si O Si O O O O Si Si O O Si O O Si Si O Si O Si Si O O O O Si Si O O O O O O O Si Si O O O Si Si Si O O Si O O O Si O O O Si O Hf Hf O Hf O O O Hf O O Hf O O O O O O Hf Hf Hf O O O O Hf O Hf Hf O O Hf Hf O O Hf O Hf Hf O Hf O Hf O Hf O O O O O Hf O O Hf O O O Hf O O O O O O O O O O O Hf O Hf Nb Te O O Nb O O O O O Nb Nb O O O O O O Nb O O O O O Nb Te O", "tags": "110110010111001001101111011001000100010100000111100100100011011010001010111222122112212221121211222211121221122221121111221122121121211221221112111111111111111111111111111", "positions_angstrom": [[2.878, 9.639, 11.166], [3.359, 6.594, 10.042], [6.627, 9.704, 5.554], [9.939, 1.33, 11.063], [6.877, 5.982, 12.496], [6.718, 4.893, 7.747], [4.509, 2.993, 8.461], [5.878, 2.946, 9.337], [7.6, 8.615, 7.845], [8.852, 0.017, 16.936], [4.111, 6.011, 12.591], [6.843, 9.791, 10.131], [5.556, 5.339, 5.41], [1.045, 4.351, 6.071], [4.0, 9.805, 10.02], [8.348, 3.036, 8.411], [1.243, 9.675, 5.684], [7.608, 4.66, 10.329], [0.334, 5.554, 11.87], [0.204, 8.68, 6.461], [3.401, 8.381, 12.028], [7.188, 10.386, 11.594], [2.867, 0.462, 12.07], [9.28, 8.764, 10.059], [4.457, 6.346, 7.53], [8.558, 0.705, 11.522], [3.058, 6.839, 11.623], [7.862, 9.688, 6.63], [9.864, 2.401, 6.374], [0.763, 4.948, 10.418], [4.021, 10.445, 8.57], [7.293, 3.114, 5.962], [2.915, 6.08, 5.437], [0.825, 3.395, 10.0], [3.371, 5.82, 8.592], [4.822, 3.277, 6.881], [7.117, 3.914, 8.991], [10.448, 0.553, 9.719], [1.555, 5.878, 6.327], [7.802, 6.024, 11.148], [3.652, 4.265, 9.01], [3.831, 10.454, 5.45], [1.917, 5.953, 7.908], [3.85, 1.557, 8.66], [6.113, 4.17, 6.409], [1.966, 1.799, 12.289], [7.296, 7.189, 10.135], [8.277, 7.409, 17.416], [6.14, 0.821, 12.365], [1.891, 1.73, 6.303], [5.171, 9.845, 7.588], [1.992, 2.668, 10.896], [8.015, 0.734, 7.119], [0.844, 2.901, 6.807], [6.502, 1.817, 13.647], [9.223, 9.119, 5.952], [2.683, 10.059, 7.735], [0.941, 3.118, 8.421], [0.171, 9.461, 9.558], [7.75, 8.588, 9.465], [2.395, 0.167, 6.248], [1.51, 6.664, 12.074], [7.538, 9.053, 12.528], [8.362, 2.306, 6.94], [1.444, 9.16, 10.523], [4.749, 7.971, 5.531], [0.517, 7.113, 6.069], [4.431, 6.442, 5.916], [9.344, 6.251, 11.668], [0.293, 8.938, 8.068], [9.906, 2.858, 10.609], [5.069, 9.499, 5.989], [8.325, 2.945, 16.7], [8.584, 0.783, 18.971], [0.8, 1.959, 20.339], [3.582, 9.016, 22.77], [4.699, 7.267, 23.059], [6.064, 0.264, 24.532], [2.893, 8.898, 19.3], [3.58, 5.521, 22.771], [4.697, 0.266, 23.057], [6.686, 0.928, 15.027], [5.076, 3.396, 19.209], [7.363, 9.01, 24.16], [3.582, 2.018, 22.769], [10.267, 8.956, 18.958], [8.832, 5.513, 22.771], [6.108, 2.01, 22.573], [8.507, 0.26, 24.582], [7.44, 7.258, 20.696], [1.117, 8.877, 20.432], [2.114, 9.014, 24.164], [9.676, 3.868, 18.071], [3.258, 3.768, 24.583], [2.116, 7.143, 20.749], [4.882, 3.005, 16.667], [8.507, 3.759, 24.581], [4.697, 3.769, 23.057], [8.512, 7.262, 24.588], [7.359, 2.009, 24.158], [3.574, 0.352, 19.544], [0.322, 8.39, 16.129], [1.882, 0.242, 20.708], [2.111, 2.016, 24.159], [5.875, 6.801, 17.049], [0.815, 3.767, 24.533], [8.834, 9.01, 22.77], [5.644, 10.488, 16.57], [4.188, 5.813, 17.782], [9.951, 7.262, 23.062], [9.947, 3.761, 23.058], [0.862, 9.005, 22.58], [7.362, 5.511, 24.16], [10.284, 1.9, 18.539], [6.168, 8.722, 20.473], [3.263, 7.269, 24.59], [3.212, 3.886, 18.272], [10.223, 7.262, 20.947], [9.247, 10.153, 14.506], [5.023, 0.01, 20.81], [6.11, 9.008, 22.576], [6.07, 7.262, 24.533], [8.876, 7.524, 19.445], [9.61, 5.617, 19.092], [6.065, 3.765, 24.531], [2.111, 5.517, 24.163], [4.063, 0.743, 15.223], [0.858, 2.01, 22.575], [2.689, 2.195, 19.334], [8.785, 1.639, 15.324], [6.11, 5.512, 22.575], [4.686, 7.304, 20.939], [0.86, 5.51, 22.577], [0.016, 3.748, 20.936], [9.765, 0.608, 20.728], [3.258, 0.268, 24.582], [8.831, 2.009, 22.767], [6.517, 8.723, 16.222], [0.82, 7.261, 24.538], [0.816, 0.266, 24.532], [6.802, 5.062, 17.632], [0.896, 5.496, 20.298], [7.997, 2.882, 19.237], [9.948, 0.261, 23.058], [3.593, 6.997, 19.41], [9.318, 8.798, 13.218], [1.15, 4.13, 18.591], [8.686, 7.658, 14.564], [1.976, 7.304, 16.399], [3.602, 8.021, 16.159], [0.325, 4.608, 13.168], [5.358, 7.923, 18.66], [1.782, 6.784, 18.161], [6.663, 1.146, 17.909], [3.899, 2.508, 15.099], [0.891, 4.112, 15.01], [4.107, 0.132, 17.712], [5.271, 2.864, 13.798], [2.44, 2.624, 13.597], [7.981, 2.446, 13.635], [2.446, 3.489, 16.136], [10.26, 4.746, 16.268], [8.977, 8.717, 16.314], [1.894, 5.924, 15.17], [3.009, 5.115, 19.903], [0.077, 2.412, 15.036], [0.442, 1.166, 12.333], [5.654, 6.049, 15.059], [6.49, 3.233, 18.084], [5.56, 6.974, 13.475], [7.703, 9.515, 19.423]]}, "structure_after_r2SCAN": {"cell_angstrom": [10.5, 10.5, 30.0], "elements": "Si O O Si O O Si O O O O O O O O O O O Si Si O Si O O O O Si Si O O Si O O Si Si O Si O Si Si O O O O Si Si O O O O O O O Si Si O O O Si Si Si O O Si O O O Si O O O Si O Hf Hf O Hf O O O Hf O O Hf O O O O O O Hf Hf Hf O O O O Hf O Hf Hf O O Hf Hf O O Hf O Hf Hf O Hf O Hf O Hf O O O O O Hf O O Hf O O O Hf O O O O O O O O O O O Hf O Hf Nb Te O O Nb O O O O O Nb Nb O O O O O O Nb O O O O O Nb Te O", "tags": "110110010111001001101111011001000100010100000111100100100011011010001010111222122112212221121211222211121221122221121111221122121121211221221112111111111111111111111111111", "positions_angstrom": [[2.81, 9.623, 11.144], [3.31, 6.605, 10.023], [6.627, 9.704, 5.554], [9.783, 1.318, 10.962], [6.79, 5.974, 12.449], [6.718, 4.893, 7.747], [4.509, 2.993, 8.461], [5.882, 2.936, 9.314], [7.6, 8.615, 7.845], [8.366, -0.149, 16.851], [4.046, 5.99, 12.533], [6.747, 9.7, 10.089], [5.556, 5.339, 5.41], [1.045, 4.351, 6.071], [3.948, 9.78, 10.007], [8.348, 3.036, 8.411], [1.243, 9.675, 5.684], [7.592, 4.63, 10.334], [0.224, 5.51, 11.817], [0.204, 8.68, 6.461], [3.283, 8.359, 12.021], [7.097, 10.324, 11.54], [2.765, 0.458, 12.026], [9.228, 8.729, 10.044], [4.457, 6.346, 7.53], [8.357, 0.781, 11.349], [2.974, 6.81, 11.609], [7.862, 9.688, 6.63], [9.864, 2.401, 6.374], [0.665, 4.955, 10.344], [4.021, 10.445, 8.57], [7.293, 3.114, 5.962], [2.915, 6.08, 5.437], [0.744, 3.395, 9.982], [3.371, 5.82, 8.592], [4.822, 3.277, 6.881], [7.117, 3.914, 8.991], [10.327, 0.539, 9.628], [1.555, 5.878, 6.327], [7.735, 6.008, 11.136], [3.652, 4.265, 9.01], [3.831, 10.454, 5.45], [1.917, 5.953, 7.908], [3.85, 1.557, 8.66], [6.113, 4.17, 6.409], [1.79, 1.74, 12.205], [7.239, 7.126, 10.067], [7.691, 7.303, 17.119], [5.93, 0.689, 12.214], [1.891, 1.73, 6.303], [5.171, 9.845, 7.588], [1.9, 2.647, 10.849], [8.015, 0.734, 7.119], [0.844, 2.901, 6.807], [6.208, 1.707, 13.49], [9.223, 9.119, 5.952], [2.683, 10.059, 7.735], [0.941, 3.118, 8.421], [0.099, 9.452, 9.552], [7.705, 8.541, 9.46], [2.395, 0.167, 6.248], [1.435, 6.575, 12.058], [7.544, 9.044, 12.481], [8.362, 2.306, 6.94], [1.377, 9.168, 10.498], [4.749, 7.971, 5.531], [0.517, 7.113, 6.069], [4.431, 6.442, 5.916], [9.272, 6.273, 11.621], [0.293, 8.938, 8.068], [9.822, 2.854, 10.546], [5.069, 9.499, 5.989], [7.873, 2.729, 16.546], [7.985, 0.566, 18.806], [0.34, 1.664, 20.105], [2.978, 8.686, 22.458], [4.095, 6.938, 22.747], [5.46, -0.065, 24.219], [2.162, 8.639, 18.863], [2.976, 5.192, 22.459], [4.093, -0.063, 22.744], [6.358, 0.776, 14.843], [4.566, 3.192, 19.052], [6.759, 8.681, 23.848], [2.978, 1.689, 22.457], [9.713, 8.482, 18.253], [8.228, 5.184, 22.459], [5.504, 1.681, 22.261], [7.903, -0.069, 24.27], [6.68, 6.786, 20.202], [0.451, 8.675, 20.119], [1.51, 8.685, 23.852], [9.23, 3.555, 17.881], [2.654, 3.439, 24.271], [1.466, 6.96, 20.443], [4.655, 2.791, 16.447], [7.903, 3.43, 24.269], [4.093, 3.44, 22.745], [7.908, 6.933, 24.276], [6.755, 1.68, 23.845], [3.017, 0.026, 19.196], [0.212, 8.214, 15.716], [1.402, -0.081, 20.456], [1.507, 1.687, 23.847], [5.323, 6.742, 16.842], [0.211, 3.438, 24.221], [8.23, 8.681, 22.458], [5.172, 10.393, 16.34], [3.736, 5.566, 17.7], [9.347, 6.933, 22.75], [9.343, 3.432, 22.746], [0.258, 8.676, 22.268], [6.758, 5.182, 23.848], [9.754, 1.568, 18.365], [5.616, 8.453, 20.2], [2.659, 6.94, 24.278], [2.724, 3.683, 18.16], [9.563, 7.081, 20.597], [9.147, 10.033, 14.547], [4.436, -0.312, 20.477], [5.506, 8.679, 22.264], [5.466, 6.933, 24.221], [8.19, 7.077, 19.123], [9.104, 5.303, 18.832], [5.461, 3.436, 24.219], [1.507, 5.188, 23.851], [3.713, 0.663, 14.915], [0.254, 1.681, 22.263], [2.215, 1.911, 19.155], [8.429, 1.436, 15.192], [5.505, 5.183, 22.263], [4.07, 7.036, 20.65], [0.256, 5.181, 22.265], [-0.565, 3.424, 20.637], [9.382, 0.093, 20.438], [2.654, -0.061, 24.269], [8.227, 1.68, 22.455], [5.746, 8.581, 15.972], [0.216, 6.932, 24.226], [0.212, -0.063, 24.22], [6.316, 4.901, 17.546], [0.343, 5.214, 20.08], [7.541, 2.672, 19.099], [9.344, -0.068, 22.746], [2.998, 6.801, 19.145], [9.216, 8.616, 13.364], [0.666, 3.78, 18.441], [8.358, 7.571, 14.62], [1.662, 6.969, 16.099], [3.374, 7.528, 15.972], [0.074, 4.458, 13.011], [4.696, 7.873, 18.426], [1.276, 6.381, 17.791], [6.162, 0.913, 17.822], [3.62, 2.429, 14.928], [0.562, 3.852, 14.853], [3.535, -0.022, 17.349], [4.986, 2.761, 13.592], [2.125, 2.613, 13.512], [7.696, 2.314, 13.515], [2.124, 3.297, 16.036], [9.923, 4.491, 16.1], [8.951, 8.572, 16.487], [1.599, 5.623, 14.857], [2.414, 4.897, 19.741], [-0.249, 2.16, 14.914], [0.288, 1.085, 12.213], [5.512, 5.85, 14.919], [6.032, 3.115, 17.973], [5.475, 6.927, 13.458], [7.262, 9.215, 19.329]]}, "run_times": ["melt and quench of 2 cells with the learned potential PET-MAD, 64 runs (171 atoms): 3,088 to 7,959 s each on 4 vCPUs (AMD EPYC, Intel Xeon).", "r²SCAN relaxation, 128 runs (171 atoms): 127 to 1,144 s each on 16 vCPUs (AMD EPYC, Intel Xeon).", "HSE06 single point, 4 runs (171 atoms): 452 to 833 s each on 16 vCPUs (AMD EPYC, Intel Xeon)."]}